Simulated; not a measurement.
{"formula": "TaTe3", "space_group": "Cmcm", "property": "phonon-limited electrical resistivity", "method": {"name": "Harmonic phonons and their coupling to the electrons by linear response in PBEsol, with spin–orbit coupling, and then the Boltzmann equation, whose result our own script scales to the converged plasma energy", "program": "dft", "known_error": "In our tests on 16 heavy metals it gave 0.6 to 1.3 times the measured resistivities, and typically 0.85 times."}, "notes": ["The mesh of phonons stands for a supercell 11 Å wide. The electrons' smearing of 0.4 eV, with which the phonons were calculated, can hide a weak charge-density wave. For the sums over the Fermi surface, the phonons and their coupling were interpolated onto a much denser mesh.", "The resistivity that is given without an axis is the inverse of the conductivity's mean over directions, the mean free path is a mean too, and the plasma energy a root mean square.", "In our tests on 19 superconductors, which were without spin–orbit coupling, λ in PBEsol missed the value inferred from experiment by a factor of 1.4 on average.", "It's in PBEsol since we don't run r²SCAN's linear response with spin–orbit coupling."], "caution": "Some of these results are doubtful; see the notes after them.", "structure": {"cell": {"a": 3.641, "b": 13.544, "c": 8.717}, "sites": [["Ta", "4c", 0, 0.2378, 0.25], ["Te", "4c", 0, 0.5817, 0.25], ["Te", "8f", 0, 0.1491, 0.5663]], "relaxed_in": "r²SCAN+rVV10", "starting_structure": "a calculated one from the Alexandria database"}, "values": {"resistivity_300K_microohm_cm": 52, "resistivity_by_axis_300K_microohm_cm": {"a": 25, "b": 180, "c": 87}, "resistivity_rise_300K_percent_per_K": 0.35, "resistivity_77K_microohm_cm": 10, "resistivity_of_8nm_wire_along_best_of_three_axes_300K_microohm_cm": 34, "current_weighted_mean_free_path_300K_nm": 5.7, "drude_lifetime_300K_fs": 11, "electronic_thermal_conductivity_by_wiedemann_franz_300K_W_per_m_K": 14, "plasma_energy_eV": 2.9, "plasma_energy_by_axis_eV": {"a": 4.2, "b": 1.6, "c": 2.3}, "root_mean_square_fermi_speed_1e6_m_per_s": 0.44, "states_of_both_spins_at_fermi_level_per_eV_per_atom": 0.43, "electron_phonon_coupling_lambda": 0.39, "transport_electron_phonon_coupling": 0.38, "phonon_energy_below_which_half_of_the_transport_coupling_lies_meV": 12, "phonon_energy_below_which_half_of_the_resistivity_at_77K_lies_meV": 11}, "ground_state": {"method": "r²SCAN+rVV10", "program": "dft", "energy_above_hull_meV_per_atom": 15, "magnetic_order": "none"}, "notes_on_the_results": {"notes": ["The values aren't for the structure given, but for the one to which it relaxes again in PBEsol without dispersion forces or spin–orbit coupling, where its volume is 4.6% smaller and its atoms move by up to 0.11 Å.", "In μΩ cm, the resistivity is 1207 times the transport coupling, λ_tr, over the square of the plasma energy in eV, times 0.98 for how fully 300 K excites the phonons, and times 0.98 for the rest: the current favours the states that scatter least, and the bands change within kT of the Fermi level. The rise with temperature and the value at 77 K are by Ziman's formula, which at 77 K lay 10 to 80% above the full Boltzmann equation in our tests.", "The wire is a square one along a, the best of three directions at right angles, whose walls scatter every electron diffusely. Wires in other directions may differ: in our two tests on cubic metals, they gave up to 7% more in NiAl, and about twice as much in ReO₃.", "The mean free path isn't scaled to the converged plasma energy, and its convergence with the mesh for the Fermi surface wasn't checked. With an eighth of the points on the mesh for the Fermi surface, the resistivity comes out within 1%, and the wire's differs by 1%. The full mesh's density of states is within 3% of the converged one. The phonons' own mesh wasn't refined. At q = (0, 1, 0), q = (0, 1, 0.5), q = (0.5, 0.5, 0) and q = (0.5, 0.5, 0.5) in the reciprocal axes of the cell that is given, where a distortion would double the primitive cell, the phonons are merely interpolated, so an instability there could be missed.", "The remaining notes are on the crystal's structure and ground state.", "Another structure of this formula, one built by analogy with a form of TaSe₃, in space group P2_1/m, lies 13 meV per atom below the crystal."]}, "run_times": {"this_property": ["PBEsol single point (8 atoms, 40 k-points): 11 s on 4 vCPUs (Intel Xeon).", "PBEsol relaxation (8 atoms, 240 k-points, 7 steps): 40 s on 4 vCPUs (Intel Xeon).", "PBEsol relaxation (8 atoms, 450 k-points, 7 steps): 13 s on 16 vCPUs (AMD EPYC).", "PBEsol+SOC DFPT electron–phonon coupling with its ground state, Boltzmann resistivity and Eliashberg equations (8 atoms, 270 k-points, 10-point q-mesh, 5,120-point fine k- and q-mesh): 90 min on 60 vCPUs (Intel Xeon).", "Together these used 90 vCPU-hours."]}}